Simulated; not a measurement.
{"formula": "K4Rh3IrSe8", "space_group": "R-3m", "property": "Bader charges", "method": {"name": "r²SCAN, with Bader's analysis of the density", "program": "our DFT code", "known_error": "In our tests on over 100 crystals, our DFT code's and VASP's mean charges of an element differed by 0.01 e in the median, and by about 0.3 e at most, in perchlorates, where our DFT code's match a calculation with all the electrons."}, "notes": ["A Bader charge is not an oxidation state: in a salt it's usually smaller, and in an alloy it also counts how the atoms share the space.", "Our own script averages the atoms' charges, and gives any maximum of the density on a bond between two like atoms of a non-metal or metalloid to those atoms.", "The values leave out spin–orbit coupling."], "structure": {"cell": {"a": 7.717, "c": 21.282}, "sites": [["K", "3a", 0, 0, 0], ["K", "9e", 0.5, 0, 0], ["Rh", "9d", 0.5, 0, 0.5], ["Ir", "3b", 0, 0, 0.5], ["Se", "6c", 0, 0, 0.2237], ["Se", "18h", 0.1665, 0.8335, 0.5567]], "relaxed_in": "r²SCAN", "starting_structure": "a calculated one from the Alexandria database"}, "values": {"mean_charges_e": {"K": 0.78, "Rh": 0.36, "Ir": 0.27, "Se": -0.56}, "mean_basin_volumes_Å3": {"K": 20.7, "Rh": 16.5, "Ir": 18.6, "Se": 26.8}}, "ground_state": {"method": "r²SCAN", "program": "our DFT code", "energy_above_hull_meV_per_atom": 2, "magnetic_order": "none"}, "notes_on_the_results": {"notes": ["The remaining notes are on the crystal's structure and ground state.", "At its size, the gap in r²SCAN is typically 20 to 40% too narrow, by our tests, and can be under half the real one."]}, "run_times": {"this_property": ["Our DFT code, r²SCAN single point with Bader charges (16 atoms, 100 k-points): 41 s on 4 vCPUs (Intel Xeon)."]}}